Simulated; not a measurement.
{"formula": "Cu", "space_group": "Fm-3m", "property": "relaxed structure and formation energy", "method": {"name": "r²SCAN", "program": "dft", "known_error": "On elements in our tests, it missed measured volumes by 1.5% on average. Its competing phases and elements may have used one too. Put on one zero, their energies agreed within 0.13 meV per atom in nine of ten, but about one magnetic run in fifty ended in another state."}, "notes": ["A learned potential took the relaxation's first steps, and DFT finished it. No distortion of lower symmetry was looked for, except any that an order of spins or orbitals brings, so the crystal may be unstable against one.", "The hull is built from a list of measured and predicted phases of these elements, in the same method. Most of those were relaxed by a learned potential and then loosely by DFT, which in a few left the potential's cell as it was.", "In our tests the cohesive energies of 22 transition metals missed by 0.4 eV per atom on average, and a compound carries its elements' errors in proportion.", "The states at the Fermi level are averaged over about 0.1 eV.", "The formation energy is relative to fcc Cu."], "values": {"formation_energy_eV_per_atom": 0.0, "energy_above_hull_meV_per_atom": 0, "cohesive_energy_eV_per_atom": 3.89, "band_gap_eV": 0.0, "states_at_fermi_level_per_eV_per_atom": 0.28, "unenhanced_sommerfeld_coefficient_mJ_per_K2_per_mol_of_atoms": 0.67, "density_g_per_cm3": 9.22, "volume_Å3_per_atom": 11.44, "magnetic_order": "none", "dimensions_of_bonding": 3, "is_polar": false, "nearest_neighbours_Å": {"Cu–Cu": 2.53}, "neighbours": {"Cu": "12 Cu at 2.53 Å [cuboctahedron]"}}, "measured": ["Measured at 293 K: a = 3.613 Å (Suh et al., Journal of Materials Science, 1988; COD 9013014). The relaxed volume is 3.0% smaller.", "The measured cohesive energy is 3.51 eV per atom, with the zero-point energy taken out (quoted by Jana and Śmiga, arXiv:2611.38481, 2026).", "The measured positron lifetime in the perfect crystal is 112 ps (quoted by Zhang et al., arXiv:1505.00340, 2015).", "The measured positron lifetime in a vacancy of Cu is 180 ± 5 ps (assessed by Kuriplach and Barbiellini, arXiv:1308.5808, 2013).", "The measured bulk modulus is 137.1 GPa, at 300 K (quoted by Chang and Himmel, UCRL-16697, 1966).", "The measured isotropic shear modulus is 47.3 GPa, as a Voigt–Reuss–Hill average, from single-crystal elastic constants (assessed by Chen and Sundman, Acta Materialia, 2001).", "The measured isotropic Young's modulus is 123.5 GPa, at room temperature (quoted by Aryal et al., arXiv:2507.18933, 2025).", "The measured isotropic Poisson's ratio is 0.346, as a Voigt–Reuss–Hill average, from single-crystal elastic constants (assessed by Chen and Sundman, Acta Materialia, 2001).", "The measured longitudinal speed of sound is 4.76 km/s (quoted by Marsh, LASL Shock Hugoniot Data, 1980).", "The measured transverse speed of sound is 2.33 km/s (quoted by Marsh, LASL Shock Hugoniot Data, 1980).", "The measured Debye temperature is 343 K, in the low-temperature limit (quoted by Chen and Sundman, Acta Materialia, 2001).", "The measured melting point is 1356 K, on the 1948 temperature scale (assessed by Stimson, Journal of Research of the National Bureau of Standards A: Physics and Chemistry, 1961).", "The measured heat capacity is 24.45 J/(K·mol of atoms), at 300 K, from several sets of measurements (assessed by White and Collocott, Journal of Physical and Chemical Reference Data, 1984).", "The measured standard entropy is 33.2 J/(K·mol of atoms), at 298 K (quoted by the CRC Handbook of Chemistry and Physics, 2000).", "The measured linear thermal expansion is 16.7 × 10⁻⁶/K, at 293 K, from a compilation of the literature (assessed by Corruccini and Gniewek, NBS Monograph 29, 1961).", "The measured Grüneisen parameter is 2.02, at room temperature, from the thermodynamic definition (quoted by Graf et al., arXiv:cond-mat/0307750, 2003).", "The measured resistivity is 1.71 μΩ cm, at 300 K (quoted by De Clercq et al., arXiv:1711.00796, 2017).", "The measured plasma energy is 8.8 eV, by fitting optical data (quoted by Prandini et al., arXiv:1906.06942, 2019).", "The measured Sommerfeld coefficient is 0.694 mJ/K² per mole of formula units, by heat capacity, on a standard sample (Kudo et al., arXiv:1705.08054, 2017).", "The measured work function is 4.65 eV (quoted by Aryal et al., arXiv:2507.18933, 2025).", "The measured work function is 4.73 eV, on the (100) face, on a single crystal (quoted by Tran et al., arXiv:1902.07811, 2019).", "The measured work function is 4.48 eV, on the (110) face, by Fowler's photoelectric method, on a single crystal (Gartland et al., Physical Review Letters, 1972).", "The measured work function is 4.94 eV, on the (111) face, by Fowler's photoelectric method, on a single crystal (Gartland et al., Physical Review Letters, 1972).", "The measured work function is 4.53 eV, on the (112) face, by Fowler's photoelectric method, on a single crystal (Gartland et al., Physical Review Letters, 1972).", "The measured formation enthalpy of a vacancy is 1.26 eV, by positron annihilation (quoted by Nandi and Valsakumar, arXiv:1109.3028, 2011).", "The measured elastic constants are C₁₁ = 169.1 GPa and C₄₄ = 75.4 GPa, at room temperature, by averaging published measurements, on single crystals (assessed by Ledbetter and Naimon, Journal of Physical and Chemical Reference Data, 1974).", "The measured elastic constant C₁₂ is 121.4 GPa, at room temperature, on a single crystal (quoted by Yousefpour and Bhattacharya, arXiv:2612.09144, 2026).", "A measured cohesive energy includes spin–orbit coupling, which usually lowers it, and which matters only with heavier elements. Zero-point motion, which a calculated one leaves out, lowers it too, unless that has been taken out.", "Measured: Sommerfeld coefficient 0.695 mJ/(K²·mol of atoms) (fcc).", "Measured: Sommerfeld coefficient 0.695 mJ/(K²·mol of atoms) (critically evaluated literature value).", "Measured: band gap 0 eV (a metal, no gap).", "Measured: cohesive energy 3.52 eV per atom (sublimation energy).", "Measured: cohesive energy 3.5 eV per atom (0 K).", "Measured: cohesive energy 337 kJ/mol (fcc, 0 K).", "Measured: density 8.96 g/cm³ (cubic, 298 K).", "Measured: density 8.92 g/cm³ (fcc, 298 K).", "Measured: density 8.92 g/cm³ (cubic, 293 K).", "Measured: volume 11.81 Å³/atom (diffraction).", "Measured: volume 11.49 Å³/atom (180 K, diffraction)."], "structure": {"cell": {"a": 3.577}, "sites": [["Cu", "4a", 0, 0, 0]], "relaxed_in": "r²SCAN", "before_relaxation": {"source": "a calculated one from the Open Quantum Materials Database", "space_group": "I4/mmm", "cell": {"a": 2.631, "c": 3.368}, "sites": [["Cu", "2a", 0, 0, 0]]}}, "notes_on_the_results": {"notes": ["The crystal's relaxation began in space group I4/mmm with 1 atom in the primitive cell, and ended within 0.03 Å of the higher symmetry of space group Fm-3m.", "Only estimates put some other structures of this formula higher, so one may still be lower. They rest partly on a stored DFT result in the DFT code's r²SCAN+rVV10, shifted by a fit to the scale of the DFT code's r²SCAN, and partly on structures that a learned potential relaxed, and DFT didn't. The nearest are in space groups P6_3/mmc and P2/m, and are estimated to lie about 10 and 2340 meV per atom higher.", "The relaxed crystal is itself among the listed phases, one from the Materials Project, and the Materials Project or the COD lists a sample in its space group.", "No lower state came from starting with parallel spins."]}, "run_times": {"relaxation_and_ground_state": ["The learned potential PET-MAD, first guess at the structure, which DFT may not use (1 atom): 14 s on 4 vCPUs (Intel Xeon).", "r²SCAN single point, 3 runs (1 atom): from 2 s (9×9×9 k-mesh, spin-polarised) to 3 s (17×17×17 k-mesh, light settings) on 4 vCPUs (AMD EPYC), summing to 8 s.", "r²SCAN relaxation, 3 runs (1 atom): from 4 s (26×26×26 k-mesh, 2 steps) to 6 s (20×20×20 k-mesh, 6 steps) on 4 vCPUs (AMD EPYC), summing to 16 s.", "r²SCAN single point with band energies (1 atom, 16×16×16 k-mesh, bands at 515 k-points): 6 s on 4 vCPUs (AMD EPYC).", "Together these used 2.9 vCPU-minutes."]}}